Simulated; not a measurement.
{"formula": "C8H20I4N4Zn", "space_group": "P-1", "property": "relaxed structure and formation energy", "method": {"name": "r²SCAN+rVV10", "program": "dft", "known_error": "On molecular and organic crystals with hydrogen in our tests, none with a Hubbard U, it put 14 formation energies 0.1 eV per atom below their measured enthalpies, and made volumes 5% too small, on average. Its competing phases and elements may have used any of our builds. Put on one zero, their energies agreed within 0.13 meV per atom in nine of ten, but about one magnetic run in fifty ended in another state."}, "notes": ["The values with spin–orbit coupling rest on a further run, with no atom moved. All the others leave it out.", "The hull is built from a list of measured and predicted phases of these elements, in the same method. Most of those were relaxed by a learned potential and then loosely by DFT, which in a few left the potential's cell as it was.", "The formation energy leaves out zero-point energy, which matters with so much hydrogen, and in our tests those of compounds rich in N–H bonds lay 0.06 to 0.19 eV per atom below their measured enthalpies.", "The cohesive energy is relative to free atoms, and not to free molecules.", "An organic compound can lie far above the hull and still keep, since its bonds change only over high barriers.", "The groups are judged by their atoms' distances, and leave out bonds to metals.", "A label such as N1 counts that element's sites, in the structure's order.", "The formation energy is relative to N₂ molecules, H₂ molecules, hcp Zn, graphite and solid I₂.", "Our list of phases has no other structure of this formula, so none was compared.", "In a crystal of molecules, the gap in r²SCAN+rVV10 was typically 35 to 45% narrower than by G₀W₀ in our tests.", "With spin–orbit coupling a gap in r²SCAN+rVV10 is usually too narrow, so it needn't be nearer the real one than the gap without."], "caution": "Some of these results are doubtful; see the notes after them.", "structure": {"cell": {"a": 8.326, "b": 9.058, "c": 12.116, "alpha": 95.04, "beta": 103.42, "gamma": 91.29}, "sites": [["N", "2i", 0.2003, 0.1917, 0.3655], ["N", "2i", 0.2264, 0.4649, 0.2758], ["N", "2i", 0.245, 0.0452, 0.1607], ["N", "2i", 0.2687, 0.319, 0.071], ["H", "2i", 0.0993, 0.1482, 0.3874], ["H", "2i", 0.1542, 0.3773, 0.4665], ["H", "2i", 0.1321, 0.5237, 0.2957], ["H", "2i", 0.1612, 0.906, 0.2658], ["H", "2i", 0.1712, -0.0218, 0.0956], ["H", "2i", 0.1891, 0.3576, 0.0035], ["H", "2i", 0.2022, 0.5993, 0.1426], ["H", "2i", 0.2557, 0.1293, 0.9576], ["H", "2i", 0.3461, 0.3008, 0.5207], ["H", "2i", 0.3401, 0.0207, 0.4465], ["H", "2i", 0.3727, 0.8874, 0.2654], ["H", "2i", 0.3826, 0.5375, 0.4369], ["H", "2i", 0.3907, 0.6331, 0.2467], ["H", "2i", 0.4437, 0.1344, 0.3717], ["H", "2i", 0.4521, 0.9878, 0.093], ["H", "2i", 0.4532, 0.3879, 0.3596], ["H", "2i", 0.4335, 0.5014, 0.0683], ["H", "2i", 0.4536, 0.2195, -0.0027], ["H", "2i", 0.4856, 0.1419, 0.196], ["H", "2i", 0.4926, 0.393, 0.1833], ["Zn", "2i", 0.1342, 0.2512, 0.1925], ["C", "2i", 0.2607, 0.3271, 0.4423], ["C", "2i", 0.2756, 0.9671, 0.2647], ["C", "2i", 0.3251, 0.0783, 0.3692], ["C", "2i", 0.3012, 0.5461, 0.1992], ["C", "2i", 0.3432, 0.4348, 0.3814], ["C", "2i", 0.3461, 0.1879, 0.029], ["C", "2i", 0.3947, 0.0862, 0.1233], ["C", "2i", 0.3862, 0.4403, 0.129], ["I", "2i", 0.169, 0.7542, 0.9188], ["I", "2i", 0.1824, 0.364, 0.7594], ["I", "2i", 0.1984, 0.0602, 0.6639], ["I", "2i", 0.2091, 0.7491, 0.5631]], "relaxed_in": "r²SCAN+rVV10", "before_relaxation": {"source": "a measured one from the Crystallography Open Database", "space_group": "P-1", "cell": {"a": 8.596, "b": 9.12, "c": 12.342, "alpha": 94.89, "beta": 104.71, "gamma": 91.3}, "sites": [["N", "2i", 0.1907, 0.1928, 0.3539], ["N", "2i", 0.2336, 0.4642, 0.2787], ["N", "2i", 0.2561, 0.0608, 0.1559], ["N", "2i", 0.2901, 0.3341, 0.0836], ["H", "2i", 0.0998, 0.1493, 0.3641], ["H", "2i", 0.1398, 0.3832, 0.446], ["H", "2i", 0.1503, 0.5182, 0.2898], ["H", "2i", 0.1634, 0.9203, 0.2612], ["H", "2i", 0.1907, 0.0074, 0.0951], ["H", "2i", 0.227, 0.3737, 0.0233], ["H", "2i", 0.2411, 0.5899, 0.144], ["H", "2i", 0.2913, 0.1323, 0.973], ["H", "2i", 0.3003, 0.3141, 0.5089], ["H", "2i", 0.3193, 0.0484, 0.4384], ["H", "2i", 0.3482, 0.8981, 0.2722], ["H", "2i", 0.3667, 0.535, 0.4269], ["H", "2i", 0.3979, 0.6166, 0.2428], ["H", "2i", 0.4131, 0.1421, 0.372], ["H", "2i", 0.4272, 0.9741, 0.1162], ["H", "2i", 0.4329, 0.3966, 0.3702], ["H", "2i", 0.4545, 0.4756, 0.0847], ["H", "2i", 0.4668, 0.2016, 0.0231], ["H", "2i", 0.4722, 0.1117, 0.2073], ["H", "2i", 0.4892, 0.3823, 0.1897], ["Zn", "2i", 0.1426, 0.256, 0.1863], ["C", "2i", 0.236, 0.3367, 0.436], ["C", "2i", 0.266, 0.9703, 0.2657], ["C", "2i", 0.3105, 0.0928, 0.3686], ["C", "2i", 0.3201, 0.5418, 0.1987], ["C", "2i", 0.3363, 0.4424, 0.3805], ["C", "2i", 0.3655, 0.1793, 0.0405], ["C", "2i", 0.3935, 0.0695, 0.1402], ["C", "2i", 0.4063, 0.4291, 0.1369], ["I", "2i", 0.1499, 0.7529, 0.9281], ["I", "2i", 0.1685, 0.3596, 0.761], ["I", "2i", 0.1931, 0.0626, 0.6684], ["I", "2i", 0.2172, 0.758, 0.5721]]}}, "values": {"formation_energy_eV_per_atom": -0.227, "energy_above_hull_meV_per_atom": 150, "cohesive_energy_eV_per_atom": 3.88, "band_gap_eV": 2.25, "gap_is_direct": false, "least_direct_gap_eV": 2.28, "density_g_per_cm3": 2.8, "volume_Å3_per_atom": 11.95, "magnetic_order": "none", "formation_energy_with_spin_orbit_eV_per_atom": -0.225, "band_gap_with_spin_orbit_eV": 2.08, "least_direct_gap_with_spin_orbit_eV": 2.11, "covalent_groups_of_non_metals_per_formula_unit": {"C8H20N4": 1, "I3": 1}, "dimensions_of_bonding": 0, "is_polar": false, "nearest_neighbours_Å": {"N–H": 1.02, "H–C": 1.09, "N–Zn": 2.14, "Zn–I": 2.57, "H–I": 2.79, "I–I": 2.91}, "neighbours": {"N1, N2, N3 and N4": "1 H at 1.02 Å, 2 C at 1.47 Å (C–N–C 113 to 115°) and 1 Zn at 2.14 to 2.17 Å", "H1, H3, H5 and H6": "1 N at 1.02 Å, facing 1 I at 2.79 to 2.95 Å (N–H···I 134 to 152°)", "H2, H4, H7, H8, H9, H10, H11, H12, H13, H14, H15, H16, H17, H18, H19 and H20": "1 C at 1.09 to 1.10 Å", "Zn": "4 N (2 at 2.14, 1 at 2.16 and 1 at 2.17 Å) and 1 I at 2.57 Å [ZnN₄I square pyramid]", "C1, C2, C3, C4, C5, C6, C7 and C8": "2 H at 1.09 to 1.10 Å (107 to 108° apart), 1 N at 1.47 Å and 1 C at 1.52 Å (N–C–C 108 to 110°)", "I1": "1 Zn at 2.57 Å", "I2": "1 H at 2.79 Å (bonded to another atom) and 1 I at 2.91 Å", "I3": "2 I at 2.91 and 2.98 Å (179° apart)", "I4": "3 H (1 at 2.92, 1 at 2.95 and 1 at 2.96 Å) (bonded to other atoms) and 1 I at 2.98 Å"}, "lowest_mixture_of_other_formulas": [{"formula": "NH4I", "space_group": "P4/nmm", "share_of_atoms": 0.324, "formation_energy_eV_per_atom": -0.499, "structure_is_from": "the Materials Project"}, {"formula": "Zn(NH3)2I2", "space_group": "Fmm2", "share_of_atoms": 0.297, "formation_energy_eV_per_atom": -0.549, "structure_is_from": "our own calculations"}, {"formula": "CH4", "space_group": "I-43m", "share_of_atoms": 0.203, "formation_energy_eV_per_atom": -0.258, "structure_is_from": "the Materials Project"}, {"formula": "C", "share_of_atoms": 0.176}], "energy_above_that_mixture_meV_per_atom": 150}, "measured": ["Measured at 298 K: a = 8.596 Å, b = 9.120 Å, c = 12.342 Å, α = 94.89°, β = 104.71° and γ = 91.30° (Du et al., Acta Crystallographica E, 2007; COD 2213849). The relaxed volume is 5.0% smaller. In the measured cell, the relaxed fractional coordinates put every atom but H within 0.28 Å of its measured place, and every H within 0.43 Å. A measured place of H is often rough, above all where it was found with X-rays, which hardly see H and put it too near the atom that it is bonded to."], "notes_on_the_results": {"notes": ["DFT reaches this structure both by itself and after a learned potential has taken the relaxation's first steps. No distortion of lower symmetry was looked for, except any that an order of spins or orbitals brings, so the crystal may be unstable against one.", "Its volume ends 5% smaller than in the measured structure from which it began. The calculation leaves out thermal and zero-point expansion.", "The strongest bonds, judged by their lengths, form separate ZnC₈N₄H₂₀I and I₃ groups, and the shortest contact between those is H–H at 2.19 Å. That joins two of one kind of part, and not parts of different kinds. Between atoms other than H it is C–C at 3.50 Å.", "No moments survive from a start with parallel spins.", "The band gap is indirect, from the zone-boundary point k = (0.5, 0, 0) to a point near k = (0.38, 0.33, 0.17). At their nearest, the two edges' k-points lie 0.26 Å⁻¹ apart. The least direct gap lies at the zone-boundary point k = (0.5, 0, 0). Here k is in the reciprocal axes of the conventional cell.", "Its band edges weren't searched for again with spin–orbit coupling, so its gap with that may be too wide."]}, "run_times": {"relaxation_and_ground_state": ["The learned potential PET-MAD, first guess at the structure, which DFT may not use (74 atoms): 71 s on 4 vCPUs (AMD EPYC).", "r²SCAN+rVV10 single point, 3 runs (74 atoms, 12 k-points): from 11 s to 18 s (both of those: spin-polarised) on 16 vCPUs, summing to 42 s.", "r²SCAN+rVV10 relaxation, 5 runs (74 atoms): from 17 s (48 k-points, 2 steps) to 51 s (12 k-points, 11 steps) on 16 vCPUs, summing to 2.9 min.", "r²SCAN+rVV10 single point with band energies, 2 runs (74 atoms, 12 k-points): 25 s (bands at 22 k-points) and 26 s (bands at 83 k-points) on 16 vCPUs.", "r²SCAN+rVV10+SOC single point with band energies (74 atoms, 12 k-points, bands at 14 k-points): 59 s on 16 vCPUs (Intel Xeon).", "Together these used 92 vCPU-minutes."]}}